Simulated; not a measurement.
{"formula": "PdSe2O5", "space_group": "C2/c", "property": "point defect", "of": {"defect": "interstitial Pd"}, "method": {"name": "HSE06 supercell at one k-point, with the atoms held where r²SCAN+rVV10 left them after a search in PBEsol, and corrected for its size", "program": "VASP 6.6.1, with our DFT code for the band gap and the permittivities, and pydefect 0.10.1 for the correction", "known_error": "This sort of defect wasn't checked systematically, but donors' levels deeper than 0.1 eV were 0.3 eV from measured ones on average, and anion vacancies' 0.5 eV."}, "notes": ["Charges from +4 to 0 were calculated, in a supercell of 80 atoms whose images lie 10.4 Å apart. There, at one mean-value k-point, away from Γ, VASP relaxed twelve defect structures with PBEsol, and then, with r²SCAN+rVV10, the best at each charge that the defect held. A relaxation stops, often at its first step in the second functional, once it is predicted to gain under 4 meV more in the first or 8 meV in the second, and that gain is counted. One that runs out of steps may have up to 50 meV left. The size correction (after Kumagai and Oba) uses a static permittivity of 5.7 to 8.3 by axis.", "Each charge's spin was chosen at a k-point that splits degenerate levels, and in PBEsol unless another came close there, so a higher one may be the true one. Only its likeliest places were calculated, so a lower one may have been missed. Only the nearest neighbours are listed, so longer bonds may be left out.", "In such a compound of Pd, HSE06's gap may be too wide as well as too narrow, and the levels' depths err with it.", "The remaining notes are on the crystal's structure and ground state.", "In our tests on compounds of Rh, Ir, Pd, Pt or Au with oxygen or a halogen, the gap in r²SCAN+rVV10 was typically 30 to 50% narrower than HSE06's, which may itself be too wide."], "caution": "Some of these results are doubtful; see the notes after them.", "values": {"host_band_gap_eV": 2.85, "stable_charges": [1, 0], "further_charges_may_be_stable": true, "transition_levels": [{"charges": "+1/0", "above_valence_band_eV": 1.54, "below_conduction_band_eV": 1.32}]}, "structure": {"cell": {"a": 12.172, "b": 5.598, "c": 7.065, "beta": 107.59}, "sites": [["Pd", "4a", 0, 0, 0], ["Se", "8f", 0.1397, 0.4115, 0.3208], ["O", "4e", 0, 0.5509, 0.25], ["O", "8f", 0.1296, 0.2299, 0.1266], ["O", "8f", 0.1292, 0.2314, 0.5076]], "relaxed_in": "r²SCAN+rVV10", "starting_structure": "a measured one from the Crystallography Open Database"}, "ground_state": {"method": "r²SCAN+rVV10", "program": "our DFT code", "energy_above_hull_meV_per_atom": 0, "magnetic_order": "none"}, "notes_on_the_results": {"notes": ["VASP then ran HSE06 on three of the defect's structures and on the perfect cell, with the atoms held. Those are the states that were stable in r²SCAN or might become so, with any other spin that lay lowest in PBEsol but that neither of the two could hold, and the hybrid hasn't tested any other charge. The valence-band top is the perfect cell's highest level, moved by r²SCAN's step from its k-point to the true top, and the gap of 2.9 eV is HSE06's by our DFT code.", "As the Fermi level rises through the gap, the defect's charge goes from +1 to 0. (+1/0) lies 1.54 eV above the valence-band top and 1.32 eV below the conduction-band bottom. No negative state was found to be stable in the gap.", "Counting from the valence-band top, the study from r²SCAN+rVV10's energies, in the same gap, has (+1/0) at 1.29 eV.", "At a charge of +1, with one unpaired electron and 83% of the atoms' spin on one Pd, it has 4 O at 2.22 to 2.59 Å and 1 Se at 2.53 Å. At a charge of 0, it has 5 O at 2.33 to 2.74 Å and 2 Se at 2.51 to 2.70 Å.", "Where Pd has a partly filled d or f shell, its levels are less sure, since its structures and spins come from semilocal functionals, and a hybrid too can misplace such a shell. No run was made at a negative charge, since the search stops where PBEsol shows no level of the defect's own for more electrons, so such a state isn't ruled out."]}, "run_times": {"this_property": ["Our DFT code, r²SCAN single point, 2 runs (16 atoms): 14 s (48 k-points) and 14 s (200 k-points) on 4 vCPUs.", "Our DFT code, r²SCAN single point with band energies (16 atoms, 48 k-points, bands at 88 k-points): 10 s on 16 vCPUs (AMD EPYC).", "Our DFT code, r²SCAN single point with band energies, 2 runs (16 atoms): 13 s (48 k-points, bands at 26 k-points) and 14 s (108 k-points, bands at 4 k-points) on 4 vCPUs.", "Our DFT code, HSE06 single point with band energies (16 atoms, 75 k-points, bands at 2 k-points): 1.8 min on 16 vCPUs (AMD EPYC).", "Our DFT code, r²SCAN DFPT Γ-point phonons, permittivity and Born charges with their ground state (16 atoms, 120 k-points, further k-points of its own for the field's response): 1.9 min on 16 vCPUs (AMD EPYC).", "pydefect, finite-size charge corrections, 14 runs: 2 to 3 s each on 4 vCPUs (AMD EPYC), summing to 34 s.", "Its runs, timed or not, include those on the perfect crystal, and the semilocal search for the defect's structures."]}}